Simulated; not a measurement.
{"fragment": "(CH3)3CN", "formula": "C4H9N", "covered_by": "Al*, 24 in the cell, or 17.2 a nm²", "face": "Al₃Ta(110)", "about": "Part of a network of reactions for the thermal atomic layer deposition of Al3Ta on itself. The slab was cut from the crystal at rev-vdW-DF2's lattice (a = 3.846, c = 8.550 Å), and is 8.1 Å thick, with its lowest 57% of atoms held and Al outermost. In rev-vdW-DF2 it had the lowest surface energy of 23 endings of 9 low-index faces that aren't polar, each in its smallest cell, at chemical potentials midway between those of the film's equilibria with its two neighbouring solids. In rev-vdW-DF2's tests of this slab with Cl, CO and an adatom, a finer k-mesh than the energies' moved an energy of adsorption by up to 0.01 eV (0.7%), a wider cell (where the site was the same) by 0.01 eV (0.6%), and more held layers by 0.04 eV (2.3%), where the percentages are of those energies' mean size.", "method": "Plane-wave PAW DFT in our DFT code. rev-vdW-DF2 made the structures and vibrations, from starts that learned potentials proposed, and r²SCAN+rVV10, optB88-vdW and RPBE are single points on those structures. optB88-vdW is close kin to rev-vdW-DF2, so their agreement shows little. RPBE has no dispersion, so it binds large fragments too weakly, to the slab and to each other. A star marks what is adsorbed. Energies are electronic, with no zero-point energy unless they say so. PET-MAD ran with D3 dispersion. The slab is Al66Ta18, with its lowest 48 atoms held, in a cell of 1.40 nm² by 27.5 Å, with a dipole correction. Its k-mesh is 2×2 shifted for structures and 3×3 for energies, which are extrapolated from a Gaussian smearing of 0.2 eV. Each energy had a search for lower electronic states. rev-vdW-DF2's also tested for a magnet, and the other methods have spin only where it found one. In a bond or a structure the slab's atoms are marked (s) and the layer's (l), and z is from the slab's highest atom under the layer alone. Atoms count as bonded within 1.22 times the sum of their covalent radii plus 0.1 Å, and hollows of different stacking aren't told apart. Wavenumbers are with the slab held still, so by the reduced mass the stretch of a bond to one of its atoms is too low, by up to about half where that atom is much the lighter. The layer is held still too, so the stretch of a heavy atom's bond to one of its light atoms can be several times too low. The layer serves as the surface. Its atoms stay near their places in the lowest arrangement found in which all touch the slab, and none of the slab's moves by over about 1.8 Å. Each energy is taken against that layer alone. Whatever the equation names is added to the whole layer. Whether such a layer would form, or last at a process's temperature, isn't tested here.", "the_layer_alone_in_rev-vdW-DF2": {"copies_by_their_bonds": {"Al to 1 Al": 12, "Al to 5 Al": 6, "Al to 4 Al and 1 Ta": 6}, "contacts_of_bonding_length_between_copies": {"Al–Al": 72}}, "known_errors": ["Against 9 binding energies of H, O and small molecules on Ru, Rh and Ir, derived from measurements, the mean absolute error was 0.33 eV (29% of the mean size) in rev-vdW-DF2, 0.49 (43%) in r²SCAN+rVV10, 0.33 (29%) in optB88-vdW and 0.29 (25%) in RPBE. In rev-vdW-DF2, all of them were too strong. RPBE's error is mostly that of NH₃ and two alkanes, which it binds too weakly or not at all. In rev-vdW-DF2, 7 differences between them of over 0.2 eV (0.61 on average) were 25% off, and 100% had the right sign. So rev-vdW-DF2 missed our pass mark (0.2 eV and 25%, with differences under 50% off and 85% right in sign). Trends between faces are barely tested. No measured case had a halogen, a precursor or a large ligand, or was on Mo or a compound.", "That check is of clean faces. Among spectators only two values were checked, water's binding among O on Ru and CO's barrier to burning among O on Rh (with 0.44 of a layer, against the measured 0.5), and the mean absolute error was 0.18 eV (20% of the mean size) in rev-vdW-DF2, 0.33 (37%) in r²SCAN+rVV10, 0.18 (21%) in optB88-vdW and 0.27 (30%) in RPBE. These are too few for a pass.", "A lower arrangement may exist. A fragment that is no step's reactant has seldom had such a start.", "Of 161 random states and tops on covered faces, a search twice as long from another seed found one lower by over 0.1 eV for 29 (18%), by 1.12 eV at most, and only a higher one for 25. It found one for 1 of the 2 that had none.", "In 14 random cases with no spin in the narrower cells, VASP's r²SCAN+rVV10 gave the saddles' heights over their two ends within 0.008 eV of this program's on average (1.0% of their mean size), and 0.04 eV at worst."], "search": "The learned potential PET-MAD relaxed 112 starts, and then 96 changes to the lowest. Another learned potential relaxed the lowest again, with more starts. DFT relaxed 3 of the proposed structures.", "reaction": "4 CH4(g) + NH3(g) → (CH3)3CN* + 5 H2(g)", "its_energy_eV": {"covered": {"rev-vdW-DF2": 1.22, "r²SCAN+rVV10": 1.59, "optB88-vdW": 1.0, "RPBE": 2.99, "range": "1.99 eV, 117% of their mean size (0.59 eV without RPBE)", "signs": "agree"}, "clean": {"rev-vdW-DF2": 1.54, "r²SCAN+rVV10": 1.92, "optB88-vdW": 1.38, "RPBE": 3.34}}, "rise_from_the_clean_face_eV": {"rev-vdW-DF2": -0.32, "r²SCAN+rVV10": -0.33, "optB88-vdW": -0.38, "RPBE": -0.35, "range": "0.06 eV, 17% of their mean size (0.06 eV without RPBE)", "signs": "agree"}, "in_rev-vdW-DF2": {"bonded": "N to 3 Al", "bonded_on_the_clean_face": "N to 2 Al and 1 Ta", "bonds_to_the_slab_Å": {"N14–Al(l)": [1.93, 1.93, 1.98]}, "own_bonds_Å": {"C1–C5": 1.53, "C5–C6": 1.53, "C5–C10": 1.53, "C5–N14": 1.51}, "bader_charge_e": -1.74, "bader_charges_e": {"C1": 0.01, "C5": 0.33, "C6": 0.01, "C10": 0.01, "N14": -2.01}, "work_function_eV": {"the_layer_alone": 4.35, "with_it": 3.94}, "wavenumbers_cm-1": "57 75 88 200 228 231 250 285 292 371 383 479 535 589 757 885 898 899 926 1011 1012 1153 1206 1209 1345 1346 1374 1417 1418 1420 1443 1445 1448 2911 2913 2919 2972 2979 2979 2999 3000 3008", "structure_Å": "C1 0.00 0.00 5.69; H2 0.02 1.02 5.27; H3 0.01 0.08 6.79; H4 0.92 -0.52 5.37; C5 -1.25 -0.75 5.22; C6 -1.25 -2.17 5.81; H7 -0.36 -2.73 5.48; H8 -2.14 -2.73 5.49; H9 -1.25 -2.14 6.91; C10 -2.50 0.00 5.69; H11 -2.53 1.02 5.27; H12 -2.51 0.08 6.79; H13 -3.42 -0.52 5.38; N14 -1.25 -0.87 3.72; Al(l) 0.25 -1.64 2.79; Al(l) -2.76 -1.63 2.79; Al(l) -1.25 0.64 2.44"}, "run_times": ["a search for a fragment's layers with the learned potential PET-MAD (114 atoms): 2,377 s on 16 vCPUs (AMD EPYC).", "anneals by molecular dynamics, and relaxations with a learned potential, and not DFT (108 atoms): 143 s on one shared H100.", "relaxations with a learned potential, and not DFT, 2 runs (108 to 122 atoms): 1 to 20 s each on one shared H100.", "rev-vdW-DF2 relaxation of a slab in our DFT code, 5 runs (108 to 122 atoms): 64 to 320 s each on 16 vCPUs (AMD EPYC, Intel Xeon).", "rev-vdW-DF2 single point on a slab in our DFT code, with a search for lower electronic states, 4 runs (108 to 122 atoms): 64 to 701 s each on 16 vCPUs (AMD EPYC, Intel Xeon).", "a search for a fragment's poses with the learned potential PET-MAD (122 atoms): 1,615 s on 16 vCPUs (Intel Xeon).", "r²SCAN+rVV10 single point on a slab in our DFT code, with a search for lower electronic states, 2 runs (108 to 122 atoms): 146 to 485 s each on 16 vCPUs (AMD EPYC, Intel Xeon).", "optB88-vdW single point on a slab in our DFT code, with a search for lower electronic states, 2 runs (108 to 122 atoms): 65 to 74 s each on 16 vCPUs (AMD EPYC, Intel Xeon).", "RPBE single point on a slab in our DFT code, with a search for lower electronic states, 2 runs (108 to 122 atoms): 95 to 113 s each on 16 vCPUs (Intel Xeon).", "rev-vdW-DF2 force constants of an adsorbate by finite differences in our DFT code, 3 runs (122 atoms): 425 to 1,309 s each on 16 vCPUs (AMD EPYC, Intel Xeon)."]}